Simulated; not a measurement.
{"formula": "ZnO", "space_group": "Pm-3n", "property": "Bader charges", "method": {"name": "r²SCAN, with Bader's analysis of the density", "program": "our DFT code", "known_error": "In our tests on over 100 crystals, our DFT code's and VASP's mean charges of an element differed by 0.01 e in the median, and by about 0.3 e at most, in perchlorates, where our DFT code's match a calculation with all the electrons."}, "notes": ["A Bader charge is not an oxidation state: in a salt it's usually smaller, and in an alloy it also counts how the atoms share the space.", "Our own script averages the atoms' charges, and gives any maximum of the density on a bond between two like atoms of a non-metal or metalloid to those atoms.", "The remaining notes are on the crystal's structure and ground state.", "The gap of an oxide of Zn, Cd, In or tetravalent Sn in r²SCAN is often half the real one."], "caution": "The crystal's structure or ground state is in some doubt; see the notes after the results.", "values": {"mean_charges_e": {"Zn": 1.29, "O": -1.29}, "mean_basin_volumes_Å3": {"Zn": 12.3, "O": 15.5}}, "structure": {"cell": {"a": 5.58}, "sites": [["Zn", "6c", 0.25, 0, 0.5], ["O", "6d", 0.25, 0.5, 0]], "relaxed_in": "r²SCAN", "starting_structure": "a calculated one from the Open Quantum Materials Database"}, "ground_state": {"method": "r²SCAN", "program": "our DFT code", "energy_above_hull_meV_per_atom": 102, "magnetic_order": "none"}, "notes_on_the_results": {"notes": ["The basins leave out 4% of the cell, where the density is under 0.001 electrons per bohr³.", "The remaining notes are on the crystal's structure and ground state.", "The crystal lies 102 meV per atom above another structure of this formula, a measured one (COD 2300450) in space group P6_3mc."]}, "run_times": {"this_property": ["Our DFT code, r²SCAN single point with Bader charges (12 atoms, 256 k-points): 16 s on 4 vCPUs (Intel Xeon)."]}}